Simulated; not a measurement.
{"series": "On NiCl₂(10-14), one Ni atom takes 1 of an anionic ligand in exchange for the surface's halide", "what_changes": "the ligand", "about": "These values are gathered from the members' own records, and the series may have further members that aren't given here. A pair of members is compared in the methods that have both. The methods disagree on it if two put it in opposite orders, each by more than any stated margin, and it's otherwise too close to tell if one is within that margin. Signs are counted likewise. A percentage is null where the mean size is within the margin. Agreement between methods doesn't show that they're right.", "quantities": [{"quantity": "the energy to take up the last ligand from its acid, in eV", "methods_and_checks": ["A model of a step in thermal atomic layer etching. Materials and reagents are varied systematically, so this pair needn't be a known or workable etch. Each value is the energy of its equation's right side less the left, so a large positive one is a very unfavourable step. What isn't in square brackets is a gas. Each gas is the one written molecule, though some would condense or form dimers, as those of Al and Ga do strongly. Plane-wave PAW DFT, with no zero-point terms. Learned potentials proposed the structures, r²SCAN+rVV10 converged them, and any other method is a single point on those. RPBE has no dispersion term, so can put a state that dispersion binds, as it does a large adsorbed molecule, far too high. This sort missed our check against the temperatures at which chlorosilanes and TiCl₄ begin to etch fluoride powders, which tests only an order. Over 17 cases, the energy of an atom's whole removal from one flat face in r²SCAN+rVV10 put 28 of 38 like pairs (74%) in the measured order, where the mark was 75% and chance gives 50%. Those cases rest on seven slabs, and no other ligand or sort of surface was tested. With two or more ligands on the atom, one search alone can miss a far lower form. "], "members": [{"member": "Br", "note": "[surface] + HBr → [Ni with 1 Br] + HCl.", "r²SCAN+rVV10": -0.14, "HSE06-D3(BJ)": -0.19, "rev-vdW-DF2": -0.17, "RPBE": -0.09, "ωB97M-V": -0.13}, {"member": "CF₃COO", "note": "[surface] + CF₃COOH → [Ni with 1 CF₃COO] + HCl.", "r²SCAN+rVV10": 0.26, "HSE06-D3(BJ)": 0.48, "rev-vdW-DF2": 0.45, "ωB97M-V": 0.26}, {"member": "CH₃", "note": "[surface] + CH₄ → [Ni with 1 CH₃] + HCl. In r²SCAN+rVV10 another spin of the surface lies within 0.3 eV, which the other methods didn't calculate and may prefer. HSE06-D3(BJ), RPBE and rev-vdW-DF2 are less sure here.", "r²SCAN+rVV10": 2.54, "HSE06-D3(BJ)": 2.54, "rev-vdW-DF2": 2.16}, {"member": "CH₃COO", "note": "[surface] + CH₃COOH → [Ni with 1 CH₃COO] + HCl.", "r²SCAN+rVV10": 0.25, "HSE06-D3(BJ)": 0.38, "rev-vdW-DF2": 0.36, "RPBE": 0.63, "ωB97M-V": 0.22}, {"member": "C₂H₅", "note": "[surface] + C₂H₆ → [Ni with 1 C₂H₅] + HCl. In r²SCAN+rVV10 another spin of the surface lies within 0.3 eV, which the other methods didn't calculate and may prefer. HSE06-D3(BJ), RPBE and rev-vdW-DF2 are less sure here.", "HSE06-D3(BJ)": 2.52}, {"member": "H", "note": "[surface] + H₂ → [Ni with 1 H] + HCl. By DFT, the surface with 1 H on its Ni atom and 1 Cl fewer is metastable by about 0.3 eV. HSE06-D3(BJ) is less sure here.", "HSE06-D3(BJ)": 1.79, "rev-vdW-DF2": 1.47, "RPBE": 1.16, "ωB97M-V": 1.81}, {"member": "HCOO", "note": "[surface] + HCOOH → [Ni with 1 HCOO] + HCl.", "r²SCAN+rVV10": 0.37, "HSE06-D3(BJ)": 0.52, "rev-vdW-DF2": 0.49, "RPBE": 0.64, "ωB97M-V": 0.36}, {"member": "I", "note": "[surface] + HI → [Ni with 1 I] + HCl.", "r²SCAN+rVV10": -0.16, "HSE06-D3(BJ)": -0.27, "rev-vdW-DF2": -0.26, "RPBE": -0.11, "ωB97M-V": -0.13}, {"member": "Me₂amd", "note": "[surface] + H(Me₂amd) → [Ni with 1 Me₂amd] + HCl. Me₂amd is N,N'-dimethylacetamidinate. rev-vdW-DF2 is less sure here.", "r²SCAN+rVV10": 0.05, "HSE06-D3(BJ)": 0.15, "rev-vdW-DF2": -0.01, "RPBE": 0.66}, {"member": "NH₂", "note": "[surface] + NH₃ → [Ni with 1 NH₂] + HCl. rev-vdW-DF2 is less sure here.", "r²SCAN+rVV10": 0.73, "HSE06-D3(BJ)": 0.73, "rev-vdW-DF2": 0.68, "RPBE": 0.65, "ωB97M-V": 0.68}, {"member": "NMe₂", "note": "[surface] + HNMe₂ → [Ni with 1 NMe₂] + HCl. NMe₂ is dimethylamide. rev-vdW-DF2 is less sure here.", "r²SCAN+rVV10": 0.63, "HSE06-D3(BJ)": 0.73, "rev-vdW-DF2": 0.52, "RPBE": 0.94}, {"member": "OCH₃", "note": "[surface] + CH₃OH → [Ni with 1 OCH₃] + HCl.", "r²SCAN+rVV10": 0.31, "HSE06-D3(BJ)": 0.45, "rev-vdW-DF2": 0.38, "RPBE": 0.63, "ωB97M-V": 0.29}, {"member": "OH", "note": "[surface] + H₂O → [Ni with 1 OH] + HCl. With 1 OH, 1 OH lies under the surface, and no way there was calculated. So that state's energy isn't that of binding on top.", "r²SCAN+rVV10": 0.31, "HSE06-D3(BJ)": 0.41, "rev-vdW-DF2": 0.45, "RPBE": 0.37, "ωB97M-V": 0.26}, {"member": "OiPr", "note": "[surface] + iPrOH → [Ni with 1 OiPr] + HCl. OiPr is isopropoxide. HSE06-D3(BJ) is less sure here.", "r²SCAN+rVV10": 0.48, "HSE06-D3(BJ)": 0.64, "rev-vdW-DF2": 0.59, "RPBE": 1.36, "ωB97M-V": 0.43}, {"member": "SCH₃", "note": "[surface] + CH₃SH → [Ni with 1 SCH₃] + HCl.", "r²SCAN+rVV10": 0.02, "HSE06-D3(BJ)": 0.0, "rev-vdW-DF2": -0.15, "RPBE": 0.23, "ωB97M-V": 0.16}, {"member": "acac", "note": "[surface] + Hacac → [Ni with 1 acac] + HCl. acac is acetylacetonate. HSE06-D3(BJ) is less sure here.", "r²SCAN+rVV10": 0.16, "HSE06-D3(BJ)": 0.29, "rev-vdW-DF2": 0.31, "RPBE": 0.84, "ωB97M-V": 0.07}, {"member": "acnac", "note": "[surface] + Hacnac → [Ni with 1 acnac] + HCl. acnac is 4-iminopent-2-en-2-olate.", "r²SCAN+rVV10": 0.0, "HSE06-D3(BJ)": 0.23, "rev-vdW-DF2": 0.02, "RPBE": 0.85, "ωB97M-V": 0.02}, {"member": "dmae", "note": "[surface] + Hdmae → [Ni with 1 dmae] + HCl. dmae is 2-dimethylaminoethoxide.", "r²SCAN+rVV10": -0.74, "HSE06-D3(BJ)": -0.53, "rev-vdW-DF2": -0.58, "RPBE": 0.3, "ωB97M-V": -0.83}, {"member": "hfac", "note": "[surface] + Hhfac → [Ni with 1 hfac] + HCl. hfac is hexafluoroacetylacetonate. HSE06-D3(BJ) is less sure here.", "r²SCAN+rVV10": 0.32, "HSE06-D3(BJ)": 0.54, "rev-vdW-DF2": 0.5, "RPBE": 1.04, "ωB97M-V": 0.3}, {"member": "tfac", "note": "[surface] + Htfac → [Ni with 1 tfac] + HCl. tfac is trifluoroacetylacetonate. HSE06-D3(BJ) is less sure here.", "r²SCAN+rVV10": 0.19, "HSE06-D3(BJ)": 0.32, "rev-vdW-DF2": 0.34, "RPBE": 0.89, "ωB97M-V": 0.1}]}, {"quantity": "the energy for the atom to leave with its ligands, in eV", "methods_and_checks": ["A model of a step in thermal atomic layer etching. Materials and reagents are varied systematically, so this pair needn't be a known or workable etch. Each value is the energy of its equation's right side less the left, so a large positive one is a very unfavourable step. What isn't in square brackets is a gas. Each gas is the one written molecule, though some would condense or form dimers, as those of Al and Ga do strongly. Plane-wave PAW DFT, with no zero-point terms. Learned potentials proposed the structures, r²SCAN+rVV10 converged them, and any other method is a single point on those. RPBE has no dispersion term, so can put a state that dispersion binds, as it does a large adsorbed molecule, far too high. This sort missed our check against the temperatures at which chlorosilanes and TiCl₄ begin to etch fluoride powders, which tests only an order. Over 17 cases, the energy of an atom's whole removal from one flat face in r²SCAN+rVV10 put 28 of 38 like pairs (74%) in the measured order, where the mark was 75% and chance gives 50%. Those cases rest on seven slabs, and no other ligand or sort of surface was tested. With two or more ligands on the atom, one search alone can miss a far lower form. "], "members": [{"member": "Br", "note": "[Ni with 1 Br] → [vacancy] + NiClBr.", "r²SCAN+rVV10": 3.41, "HSE06-D3(BJ)": 3.33, "rev-vdW-DF2": 2.75, "RPBE": 1.31, "ωB97M-V": 3.46}, {"member": "CF₃COO", "note": "[Ni with 1 CF₃COO] → [vacancy] + NiCl(CF₃COO).", "r²SCAN+rVV10": 3.42, "HSE06-D3(BJ)": 3.11, "rev-vdW-DF2": 2.76, "RPBE": 1.11, "ωB97M-V": 3.43}, {"member": "CH₃", "note": "[Ni with 1 CH₃] → [vacancy] + NiCl(CH₃). In r²SCAN+rVV10 another spin of the surface lies within 0.3 eV, which the other methods didn't calculate and may prefer. HSE06-D3(BJ), RPBE and rev-vdW-DF2 are less sure here.", "r²SCAN+rVV10": 2.75, "HSE06-D3(BJ)": 2.56, "rev-vdW-DF2": 2.43, "RPBE": 0.82}, {"member": "CH₃COO", "note": "[Ni with 1 CH₃COO] → [vacancy] + NiCl(CH₃COO).", "r²SCAN+rVV10": 3.31, "HSE06-D3(BJ)": 3.1, "rev-vdW-DF2": 2.71, "RPBE": 1.15, "ωB97M-V": 3.35}, {"member": "C₂H₅", "note": "[Ni with 1 C₂H₅] → [vacancy] + NiCl(C₂H₅). In r²SCAN+rVV10 another spin of the surface lies within 0.3 eV, which the other methods didn't calculate and may prefer. In r²SCAN+rVV10 another spin of NiCl(C₂H₅) lies within 0.3 eV, which the other methods didn't calculate and may prefer. The Ni ion's spin changes, on which methods differ much. HSE06-D3(BJ), RPBE and rev-vdW-DF2 are less sure here.", "r²SCAN+rVV10": 2.57, "HSE06-D3(BJ)": 2.68, "rev-vdW-DF2": 1.79, "RPBE": 0.28}, {"member": "H", "note": "[Ni with 1 H] → [vacancy] + NiHCl. By DFT, the surface with 1 H on its Ni atom and 1 Cl fewer is metastable by about 0.3 eV. HSE06-D3(BJ) is less sure here.", "r²SCAN+rVV10": 3.08, "HSE06-D3(BJ)": 2.94, "rev-vdW-DF2": 2.9, "RPBE": 1.72, "ωB97M-V": 3.06}, {"member": "HCOO", "note": "[Ni with 1 HCOO] → [vacancy] + NiCl(HCOO).", "r²SCAN+rVV10": 3.28, "HSE06-D3(BJ)": 3.05, "rev-vdW-DF2": 2.69, "RPBE": 1.24, "ωB97M-V": 3.29}, {"member": "I", "note": "[Ni with 1 I] → [vacancy] + NiClI.", "r²SCAN+rVV10": 3.34, "HSE06-D3(BJ)": 3.34, "rev-vdW-DF2": 2.74, "RPBE": 1.22, "ωB97M-V": 3.41}, {"member": "Me₂amd", "note": "[Ni with 1 Me₂amd] → [vacancy] + NiCl(Me₂amd). rev-vdW-DF2 is less sure here.", "r²SCAN+rVV10": 3.43, "HSE06-D3(BJ)": 3.26, "rev-vdW-DF2": 2.85, "RPBE": 0.96}, {"member": "NH₂", "note": "[Ni with 1 NH₂] → [vacancy] + NiCl(NH₂). rev-vdW-DF2 is less sure here.", "r²SCAN+rVV10": 3.65, "HSE06-D3(BJ)": 3.55, "rev-vdW-DF2": 2.96, "RPBE": 1.65, "ωB97M-V": 3.77}, {"member": "NMe₂", "note": "[Ni with 1 NMe₂] → [vacancy] + NiCl(NMe₂). rev-vdW-DF2 is less sure here.", "r²SCAN+rVV10": 3.46, "HSE06-D3(BJ)": 3.34, "rev-vdW-DF2": 2.77, "RPBE": 1.09}, {"member": "OCH₃", "note": "[Ni with 1 OCH₃] → [vacancy] + NiCl(OCH₃).", "r²SCAN+rVV10": 3.72, "HSE06-D3(BJ)": 3.55, "rev-vdW-DF2": 2.8, "RPBE": 1.27, "ωB97M-V": 3.9}, {"member": "OH", "note": "[Ni with 1 OH] → [vacancy] + NiCl(OH). With 1 OH, 1 OH lies under the surface, and no way there was calculated. So that state's energy isn't that of binding on top.", "r²SCAN+rVV10": 3.93, "HSE06-D3(BJ)": 3.74, "rev-vdW-DF2": 3.0, "RPBE": 1.76, "ωB97M-V": 4.02}, {"member": "OiPr", "note": "[Ni with 1 OiPr] → [vacancy] + NiCl(OiPr). HSE06-D3(BJ) is less sure here.", "r²SCAN+rVV10": 3.51, "HSE06-D3(BJ)": 3.32, "rev-vdW-DF2": 2.56, "RPBE": 0.54, "ωB97M-V": 3.73}, {"member": "SCH₃", "note": "[Ni with 1 SCH₃] → [vacancy] + NiCl(SCH₃).", "r²SCAN+rVV10": 3.71, "HSE06-D3(BJ)": 3.7, "rev-vdW-DF2": 3.1, "RPBE": 1.39, "ωB97M-V": 3.79}, {"member": "acac", "note": "[Ni with 1 acac] → [vacancy] + NiCl(acac). HSE06-D3(BJ) is less sure here.", "r²SCAN+rVV10": 2.94, "HSE06-D3(BJ)": 2.74, "rev-vdW-DF2": 2.31, "RPBE": 0.54, "ωB97M-V": 3.05}, {"member": "acnac", "note": "[Ni with 1 acnac] → [vacancy] + NiCl(acnac). In r²SCAN+rVV10 another spin of NiCl(acnac) lies within 0.3 eV, which the other methods didn't calculate and may prefer.", "r²SCAN+rVV10": 3.02, "HSE06-D3(BJ)": 2.72, "rev-vdW-DF2": 2.45, "RPBE": 0.43, "ωB97M-V": 3.06}, {"member": "dmae", "note": "[Ni with 1 dmae] → [vacancy] + NiCl(dmae).", "r²SCAN+rVV10": 3.76, "HSE06-D3(BJ)": 3.59, "rev-vdW-DF2": 3.04, "RPBE": 1.1, "ωB97M-V": 3.99}, {"member": "hfac", "note": "[Ni with 1 hfac] → [vacancy] + NiCl(hfac). HSE06-D3(BJ) is less sure here.", "r²SCAN+rVV10": 2.81, "HSE06-D3(BJ)": 2.53, "rev-vdW-DF2": 2.15, "RPBE": 0.38, "ωB97M-V": 2.88}, {"member": "tfac", "note": "[Ni with 1 tfac] → [vacancy] + NiCl(tfac). HSE06-D3(BJ) is less sure here.", "r²SCAN+rVV10": 2.97, "HSE06-D3(BJ)": 2.77, "rev-vdW-DF2": 2.33, "RPBE": 0.55, "ωB97M-V": 3.07}], "agreement": {"margin": 0.03, "all methods but RPBE": {"on_each_member's_sign": {"agree": 20, "disagree": 0}, "on_each_pair's_order": {"agree": 141, "disagree": 32, "too_close_to_tell": 17}}, "all methods": {"on_each_member's_sign": {"agree": 20, "disagree": 0}, "on_each_pair's_order": {"agree": 119, "disagree": 56, "too_close_to_tell": 15}}, "HSE06-D3(BJ) against r²SCAN+rVV10": {"on_each_member's_sign": {"agree": 20, "disagree": 0}, "on_each_pair's_order": {"agree": 166, "disagree": 6, "too_close_to_tell": 18}, "mean_difference": -0.158, "mean_absolute_difference_as_percent_of_the_mean_size": 5.1, "mean_absolute_difference_in_changes_between_members_as_percent_of_their_mean_size": 26.2}, "rev-vdW-DF2 against r²SCAN+rVV10": {"on_each_member's_sign": {"agree": 20, "disagree": 0}, "on_each_pair's_order": {"agree": 151, "disagree": 24, "too_close_to_tell": 15}, "mean_difference": -0.649, "mean_absolute_difference_as_percent_of_the_mean_size": 19.6, "mean_absolute_difference_in_changes_between_members_as_percent_of_their_mean_size": 43.8}, "ωB97M-V against r²SCAN+rVV10": {"on_each_member's_sign": {"agree": 16, "disagree": 0}, "on_each_pair's_order": {"agree": 107, "disagree": 0, "too_close_to_tell": 13}, "mean_difference": 0.0875, "mean_absolute_difference_as_percent_of_the_mean_size": 2.7, "mean_absolute_difference_in_changes_between_members_as_percent_of_their_mean_size": 20.8}, "RPBE against r²SCAN+rVV10": {"on_each_member's_sign": {"agree": 20, "disagree": 0}, "on_each_pair's_order": {"agree": 129, "disagree": 46, "too_close_to_tell": 15}, "mean_difference": -2.28, "mean_absolute_difference_as_percent_of_the_mean_size": 69.0, "mean_absolute_difference_in_changes_between_members_as_percent_of_their_mean_size": 81.7}}}, {"quantity": "the energy of the whole removal from this site, in eV", "methods_and_checks": ["A model of a step in thermal atomic layer etching. Materials and reagents are varied systematically, so this pair needn't be a known or workable etch. Each value is the energy of its equation's right side less the left, so a large positive one is a very unfavourable step. What isn't in square brackets is a gas. Each gas is the one written molecule, though some would condense or form dimers, as those of Al and Ga do strongly. Plane-wave PAW DFT, with no zero-point terms. Learned potentials proposed the structures, r²SCAN+rVV10 converged them, and any other method is a single point on those. RPBE has no dispersion term, so can put a state that dispersion binds, as it does a large adsorbed molecule, far too high. This sort missed our check against the temperatures at which chlorosilanes and TiCl₄ begin to etch fluoride powders, which tests only an order. Over 17 cases, the energy of an atom's whole removal from one flat face in r²SCAN+rVV10 put 28 of 38 like pairs (74%) in the measured order, where the mark was 75% and chance gives 50%. Those cases rest on seven slabs, and no other ligand or sort of surface was tested. With two or more ligands on the atom, one search alone can miss a far lower form. "], "members": [{"member": "Br", "note": "[surface] + HBr → [vacancy] + NiClBr + HCl.", "r²SCAN+rVV10": 3.27, "HSE06-D3(BJ)": 3.15, "rev-vdW-DF2": 2.59, "RPBE": 1.22, "ωB97M-V": 3.33}, {"member": "CF₃COO", "note": "[surface] + CF₃COOH → [vacancy] + NiCl(CF₃COO) + HCl.", "r²SCAN+rVV10": 3.68, "HSE06-D3(BJ)": 3.59, "rev-vdW-DF2": 3.2, "RPBE": 1.89, "ωB97M-V": 3.69}, {"member": "CH₃", "note": "[surface] + CH₄ → [vacancy] + NiCl(CH₃) + HCl. RPBE and rev-vdW-DF2 are less sure here.", "r²SCAN+rVV10": 5.29, "HSE06-D3(BJ)": 5.1, "rev-vdW-DF2": 4.59, "RPBE": 3.19, "ωB97M-V": 5.25}, {"member": "CH₃COO", "note": "[surface] + CH₃COOH → [vacancy] + NiCl(CH₃COO) + HCl.", "r²SCAN+rVV10": 3.56, "HSE06-D3(BJ)": 3.48, "rev-vdW-DF2": 3.08, "RPBE": 1.78, "ωB97M-V": 3.57}, {"member": "C₂H₅", "note": "[surface] + C₂H₆ → [vacancy] + NiCl(C₂H₅) + HCl. In r²SCAN+rVV10 another spin of NiCl(C₂H₅) lies within 0.3 eV, which the other methods didn't calculate and may prefer. The Ni ion's spin changes, on which methods differ much. RPBE and rev-vdW-DF2 are less sure here.", "r²SCAN+rVV10": 5.04, "HSE06-D3(BJ)": 5.2, "rev-vdW-DF2": 3.82, "RPBE": 2.75, "ωB97M-V": 5.35}, {"member": "H", "note": "[surface] + H₂ → [vacancy] + NiHCl + HCl.", "r²SCAN+rVV10": 4.99, "HSE06-D3(BJ)": 4.74, "rev-vdW-DF2": 4.37, "RPBE": 2.89, "ωB97M-V": 4.87}, {"member": "HCOO", "note": "[surface] + HCOOH → [vacancy] + NiCl(HCOO) + HCl.", "r²SCAN+rVV10": 3.65, "HSE06-D3(BJ)": 3.56, "rev-vdW-DF2": 3.18, "RPBE": 1.87, "ωB97M-V": 3.65}, {"member": "I", "note": "[surface] + HI → [vacancy] + NiClI + HCl.", "r²SCAN+rVV10": 3.18, "HSE06-D3(BJ)": 3.07, "rev-vdW-DF2": 2.48, "RPBE": 1.11, "ωB97M-V": 3.29}, {"member": "Me₂amd", "note": "[surface] + H(Me₂amd) → [vacancy] + NiCl(Me₂amd) + HCl. rev-vdW-DF2 is less sure here.", "r²SCAN+rVV10": 3.48, "HSE06-D3(BJ)": 3.41, "rev-vdW-DF2": 2.84, "RPBE": 1.62, "ωB97M-V": 3.58}, {"member": "NH₂", "note": "[surface] + NH₃ → [vacancy] + NiCl(NH₂) + HCl. rev-vdW-DF2 is less sure here.", "r²SCAN+rVV10": 4.38, "HSE06-D3(BJ)": 4.29, "rev-vdW-DF2": 3.64, "RPBE": 2.3, "ωB97M-V": 4.44}, {"member": "NMe₂", "note": "[surface] + HNMe₂ → [vacancy] + NiCl(NMe₂) + HCl. rev-vdW-DF2 is less sure here.", "r²SCAN+rVV10": 4.09, "HSE06-D3(BJ)": 4.08, "rev-vdW-DF2": 3.29, "RPBE": 2.03, "ωB97M-V": 4.31}, {"member": "OCH₃", "note": "[surface] + CH₃OH → [vacancy] + NiCl(OCH₃) + HCl.", "r²SCAN+rVV10": 4.04, "HSE06-D3(BJ)": 4.01, "rev-vdW-DF2": 3.18, "RPBE": 1.9, "ωB97M-V": 4.19}, {"member": "OH", "note": "[surface] + H₂O → [vacancy] + NiCl(OH) + HCl.", "r²SCAN+rVV10": 4.23, "HSE06-D3(BJ)": 4.15, "rev-vdW-DF2": 3.46, "RPBE": 2.13, "ωB97M-V": 4.29}, {"member": "OiPr", "note": "[surface] + iPrOH → [vacancy] + NiCl(OiPr) + HCl.", "r²SCAN+rVV10": 3.99, "HSE06-D3(BJ)": 3.97, "rev-vdW-DF2": 3.15, "RPBE": 1.9, "ωB97M-V": 4.16}, {"member": "SCH₃", "note": "[surface] + CH₃SH → [vacancy] + NiCl(SCH₃) + HCl.", "r²SCAN+rVV10": 3.73, "HSE06-D3(BJ)": 3.7, "rev-vdW-DF2": 2.95, "RPBE": 1.62, "ωB97M-V": 3.95}, {"member": "acac", "note": "[surface] + Hacac → [vacancy] + NiCl(acac) + HCl.", "r²SCAN+rVV10": 3.1, "HSE06-D3(BJ)": 3.03, "rev-vdW-DF2": 2.61, "RPBE": 1.38, "ωB97M-V": 3.12}, {"member": "acnac", "note": "[surface] + Hacnac → [vacancy] + NiCl(acnac) + HCl. In r²SCAN+rVV10 another spin of NiCl(acnac) lies within 0.3 eV, which the other methods didn't calculate and may prefer.", "r²SCAN+rVV10": 3.01, "HSE06-D3(BJ)": 2.95, "RPBE": 1.28, "ωB97M-V": 3.08}, {"member": "dmae", "note": "[surface] + Hdmae → [vacancy] + NiCl(dmae) + HCl.", "r²SCAN+rVV10": 3.02, "HSE06-D3(BJ)": 3.06, "rev-vdW-DF2": 2.46, "RPBE": 1.4, "ωB97M-V": 3.17}, {"member": "hfac", "note": "[surface] + Hhfac → [vacancy] + NiCl(hfac) + HCl.", "r²SCAN+rVV10": 3.13, "HSE06-D3(BJ)": 3.07, "rev-vdW-DF2": 2.64, "RPBE": 1.42, "ωB97M-V": 3.19}, {"member": "tfac", "note": "[surface] + Htfac → [vacancy] + NiCl(tfac) + HCl.", "r²SCAN+rVV10": 3.16, "HSE06-D3(BJ)": 3.08, "rev-vdW-DF2": 2.67, "RPBE": 1.44, "ωB97M-V": 3.17}]}, {"quantity": "the energy of the whole removal from the bulk crystal, in eV", "methods_and_checks": ["A model of a step in thermal atomic layer etching. Materials and reagents are varied systematically, so this pair needn't be a known or workable etch. Each value is the energy of its equation's right side less the left, so a large positive one is a very unfavourable step. What isn't in square brackets is a gas. Each gas is the one written molecule, though some would condense or form dimers, as those of Al and Ga do strongly. Plane-wave PAW DFT, with no zero-point terms. Learned potentials proposed the structures, r²SCAN+rVV10 converged them, and any other method is a single point on those. RPBE has no dispersion term, so can put a state that dispersion binds, as it does a large adsorbed molecule, far too high. This sort missed our check against the temperatures at which chlorosilanes and TiCl₄ begin to etch fluoride powders, which tests only an order. Over 17 cases, the energy of an atom's whole removal from one flat face in r²SCAN+rVV10 put 28 of 38 like pairs (74%) in the measured order, where the mark was 75% and chance gives 50%. Those cases rest on seven slabs, and no other ligand or sort of surface was tested. With two or more ligands on the atom, one search alone can miss a far lower form. "], "members": [{"member": "Br", "note": "[Ni's share of the crystal] + HBr → NiClBr + HCl.", "r²SCAN+rVV10": 2.46, "HSE06-D3(BJ)": 2.41, "rev-vdW-DF2": 1.87, "RPBE": 0.72, "ωB97M-V": 2.48}, {"member": "CF₃COO", "note": "[Ni's share of the crystal] + CF₃COOH → NiCl(CF₃COO) + HCl.", "r²SCAN+rVV10": 2.87, "HSE06-D3(BJ)": 2.85, "rev-vdW-DF2": 2.48, "RPBE": 1.39, "ωB97M-V": 2.85}, {"member": "CH₃", "note": "[Ni's share of the crystal] + CH₄ → NiCl(CH₃) + HCl.", "r²SCAN+rVV10": 4.48, "HSE06-D3(BJ)": 4.36, "rev-vdW-DF2": 3.87, "RPBE": 2.69, "ωB97M-V": 4.4}, {"member": "CH₃COO", "note": "[Ni's share of the crystal] + CH₃COOH → NiCl(CH₃COO) + HCl.", "r²SCAN+rVV10": 2.75, "HSE06-D3(BJ)": 2.73, "rev-vdW-DF2": 2.36, "RPBE": 1.28, "ωB97M-V": 2.73}, {"member": "C₂H₅", "note": "[Ni's share of the crystal] + C₂H₆ → NiCl(C₂H₅) + HCl. In r²SCAN+rVV10 another spin of NiCl(C₂H₅) lies within 0.3 eV, which the other methods didn't calculate and may prefer. The Ni ion's spin changes, on which methods differ much.", "r²SCAN+rVV10": 4.23, "HSE06-D3(BJ)": 4.46, "rev-vdW-DF2": 3.1, "RPBE": 2.25, "ωB97M-V": 4.5}, {"member": "H", "note": "[Ni's share of the crystal] + H₂ → NiHCl + HCl.", "r²SCAN+rVV10": 4.18, "HSE06-D3(BJ)": 4.0, "rev-vdW-DF2": 3.66, "RPBE": 2.39, "ωB97M-V": 4.03}, {"member": "HCOO", "note": "[Ni's share of the crystal] + HCOOH → NiCl(HCOO) + HCl.", "r²SCAN+rVV10": 2.84, "HSE06-D3(BJ)": 2.82, "rev-vdW-DF2": 2.46, "RPBE": 1.37, "ωB97M-V": 2.81}, {"member": "I", "note": "[Ni's share of the crystal] + HI → NiClI + HCl.", "HSE06-D3(BJ)": 2.33, "rev-vdW-DF2": 1.76, "RPBE": 0.61, "ωB97M-V": 2.44}, {"member": "Me₂amd", "note": "[Ni's share of the crystal] + H(Me₂amd) → NiCl(Me₂amd) + HCl.", "r²SCAN+rVV10": 2.67, "HSE06-D3(BJ)": 2.66, "rev-vdW-DF2": 2.12, "RPBE": 1.12, "ωB97M-V": 2.74}, {"member": "NH₂", "note": "[Ni's share of the crystal] + NH₃ → NiCl(NH₂) + HCl.", "r²SCAN+rVV10": 3.57, "HSE06-D3(BJ)": 3.54, "rev-vdW-DF2": 2.92, "RPBE": 1.8, "ωB97M-V": 3.6}, {"member": "NMe₂", "note": "[Ni's share of the crystal] + HNMe₂ → NiCl(NMe₂) + HCl.", "r²SCAN+rVV10": 3.28, "HSE06-D3(BJ)": 3.34, "rev-vdW-DF2": 2.58, "RPBE": 1.52, "ωB97M-V": 3.47}, {"member": "OCH₃", "note": "[Ni's share of the crystal] + CH₃OH → NiCl(OCH₃) + HCl.", "r²SCAN+rVV10": 3.23, "HSE06-D3(BJ)": 3.26, "rev-vdW-DF2": 2.46, "RPBE": 1.4, "ωB97M-V": 3.35}, {"member": "OH", "note": "[Ni's share of the crystal] + H₂O → NiCl(OH) + HCl.", "r²SCAN+rVV10": 3.42, "HSE06-D3(BJ)": 3.41, "rev-vdW-DF2": 2.74, "RPBE": 1.63, "ωB97M-V": 3.44}, {"member": "OiPr", "note": "[Ni's share of the crystal] + iPrOH → NiCl(OiPr) + HCl.", "r²SCAN+rVV10": 3.18, "HSE06-D3(BJ)": 3.23, "rev-vdW-DF2": 2.43, "RPBE": 1.4, "ωB97M-V": 3.31}, {"member": "SCH₃", "note": "[Ni's share of the crystal] + CH₃SH → NiCl(SCH₃) + HCl.", "r²SCAN+rVV10": 2.92, "HSE06-D3(BJ)": 2.96, "rev-vdW-DF2": 2.23, "RPBE": 1.12, "ωB97M-V": 3.11}, {"member": "acac", "note": "[Ni's share of the crystal] + Hacac → NiCl(acac) + HCl.", "r²SCAN+rVV10": 2.29, "HSE06-D3(BJ)": 2.29, "rev-vdW-DF2": 1.89, "RPBE": 0.88, "ωB97M-V": 2.28}, {"member": "acnac", "note": "[Ni's share of the crystal] + Hacnac → NiCl(acnac) + HCl. In r²SCAN+rVV10 another spin of NiCl(acnac) lies within 0.3 eV, which the other methods didn't calculate and may prefer.", "r²SCAN+rVV10": 2.2, "HSE06-D3(BJ)": 2.21, "rev-vdW-DF2": 1.75, "ωB97M-V": 2.24}, {"member": "dmae", "note": "[Ni's share of the crystal] + Hdmae → NiCl(dmae) + HCl.", "r²SCAN+rVV10": 2.21, "HSE06-D3(BJ)": 2.32, "rev-vdW-DF2": 1.74, "RPBE": 0.9, "ωB97M-V": 2.32}, {"member": "hfac", "note": "[Ni's share of the crystal] + Hhfac → NiCl(hfac) + HCl.", "r²SCAN+rVV10": 2.32, "HSE06-D3(BJ)": 2.33, "RPBE": 0.92, "ωB97M-V": 2.34}, {"member": "tfac", "note": "[Ni's share of the crystal] + Htfac → NiCl(tfac) + HCl.", "r²SCAN+rVV10": 2.35, "HSE06-D3(BJ)": 2.34, "rev-vdW-DF2": 1.95, "RPBE": 0.94, "ωB97M-V": 2.33}]}]}